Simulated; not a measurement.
{"formula": "MoFe14Al", "space_group": "Cmmm", "property": "relaxed structure and formation energy", "method": {"name": "r²SCAN", "program": "dft", "known_error": "On magnetic metals in our tests, it missed measured formation enthalpies by 0.08 eV per atom and volumes by 2% on average. Its competing phases and elements may have used any of our builds. Put on one zero, their energies agreed within 0.13 meV per atom in nine of ten, but about one magnetic run in fifty ended in another state."}, "notes": ["A learned potential took the relaxation's first steps, and DFT finished it. No distortion of lower symmetry was looked for, except any that an order of spins or orbitals brings, so the crystal may be unstable against one.", "The hull is built from a list of measured and predicted phases of these elements, in the same method. Most of those were relaxed by a learned potential and then loosely by DFT, which in a few left the potential's cell as it was.", "In our tests the cohesive energies of 22 transition metals missed by 0.4 eV per atom on average, and a compound carries its elements' errors in proportion.", "The states at the Fermi level are averaged over about 0.1 eV.", "A label such as Fe1 counts that element's sites, in the structure's order.", "The formation energy is relative to bcc Mo, ferromagnetic bcc Fe and fcc Al.", "Our list of phases has no other structure of this formula, so none was compared.", "r²SCAN puts the magnetic metals Cr, Fe and Co too low in energy beside many of their compounds, so one that has been made can seem unstable, most of all where that element is among its competing phases. In our tests, the formation energies of CoSb, Co₂P, Zr₂Co, HfCo₂, FeGe, FeSi and Cr₃Si lay about 0.1 to 0.2 eV per atom above measured ones, but those of Pt's alloys with Cr or Fe (CrPt₃, FePt, FePt₃ and Fe₃Pt) lay about as far below.", "r²SCAN can give a metal moments that are too large, or that the real one lacks, and can choose the wrong order."], "values": {"formation_energy_eV_per_atom": -0.004, "energy_above_hull_meV_per_atom": 51, "cohesive_energy_eV_per_atom": 4.66, "band_gap_eV": 0.0, "states_at_fermi_level_per_eV_per_atom": 0.56, "unenhanced_sommerfeld_coefficient_mJ_per_K2_per_mol_of_atoms": 1.33, "density_g_per_cm3": 7.79, "volume_Å3_per_atom": 12.06, "magnetic_order": "ferrimagnetic", "kind_of_order_is_decided_in_this_method": true, "net_moment_μB_per_formula_unit": 34.71, "dimensions_of_bonding": 3, "is_polar": false, "nearest_neighbours_Å": {"Fe–Fe": 2.45, "Fe–Al": 2.5, "Mo–Fe": 2.5}, "neighbours": {"Mo": "12 Fe (4 at 2.50, 4 at 2.54 and 4 at 2.89 Å) and 2 Al at 2.93 Å", "Fe1, Fe2 and Fe4": "14 Fe (8 at 2.45 to 2.51 and 6 at 2.83 to 2.93 Å)", "Fe3": "10 Fe (4 at 2.50, 4 at 2.91 and 2 at 2.93 Å), 2 Mo at 2.50 Å and 2 Al at 2.50 Å", "Fe5": "12 Fe (8 at 2.49 to 2.52 and 4 at 2.85 to 2.93 Å), 1 Al at 2.85 Å and 1 Mo at 2.89 Å", "Fe6": "12 Fe (6 at 2.45 to 2.52 and 6 at 2.83 to 2.96 Å), 1 Mo at 2.54 Å and 1 Al at 2.56 Å", "Al": "12 Fe (4 at 2.50, 4 at 2.56 and 4 at 2.85 Å) and 2 Mo at 2.93 Å"}, "lowest_mixture_of_other_formulas": [{"formula": "Fe", "share_of_atoms": 0.667}, {"formula": "Fe5Al", "space_group": "C2/m", "share_of_atoms": 0.25, "formation_energy_eV_per_atom": -0.138, "structure_is_by_analogy": true}, {"formula": "Mo3Al", "space_group": "Pm-3n", "share_of_atoms": 0.083, "formation_energy_eV_per_atom": -0.257, "structure_is_from": "the Materials Project"}], "energy_above_that_mixture_meV_per_atom": 51}, "structure": {"cell": {"a": 5.851, "b": 8.116, "c": 8.123}, "sites": [["Mo", "2a", 0, 0, 0], ["Fe", "2c", 0.5, 0, 0.5], ["Fe", "2d", 0, 0, 0.5], ["Fe", "4e", 0.25, 0.25, 0], ["Fe", "4f", 0.25, 0.25, 0.5], ["Fe", "8n", 0, 0.2535, 0.2496], ["Fe", "8o", 0.2474, 0, 0.2573], ["Al", "2b", 0.5, 0, 0]], "relaxed_in": "r²SCAN", "before_relaxation": {"source": "a calculated one from the Alexandria database", "space_group": "Cmmm", "cell": {"a": 5.791, "b": 8.068, "c": 8.084}, "sites": [["Mo", "2a", 0, 0, 0], ["Fe", "2c", 0.5, 0, 0.5], ["Fe", "2d", 0, 0, 0.5], ["Fe", "4e", 0.25, 0.25, 0], ["Fe", "4f", 0.25, 0.25, 0.5], ["Fe", "8n", 0, 0.2528, 0.2507], ["Fe", "8o", 0.2495, 0, 0.2563], ["Al", "2b", 0.5, 0, 0]]}}, "run_times": {"relaxation_and_ground_state": ["The learned potential PET-OMat, first guess at the structure, which DFT may not use (16 atoms): 11 s on 4 vCPUs (Intel Xeon).", "r²SCAN single point (16 atoms, 48 k-points, spin-polarised): 91 s on 4 vCPUs (Intel Xeon).", "r²SCAN single point, 7 runs (16 atoms, 240 k-points, spin-polarised, light settings): 16 s to 3.9 min each on 16 vCPUs, summing to 10 min.", "r²SCAN relaxation, 4 runs (spin-polarised): from 31 s (16 atoms, 216 k-points, 4 steps) to 5.3 min (32 atoms, 120 k-points, 7 steps) on 16 vCPUs, summing to 7.0 min.", "r²SCAN single point (16 atoms, 240 k-points, light settings): 26 s on 4 vCPUs (Intel Xeon).", "r²SCAN single point, 43 runs (spin-polarised): from 9 s (16 atoms, 240 k-points, light settings) to 2.4 min (32 atoms, 120 k-points, light settings) on 16 vCPUs, summing to 28 min.", "r²SCAN single point with band energies (16 atoms, 1,024 k-points, bands at 193 k-points, spin-polarised): 49 s on 16 vCPUs (AMD EPYC).", "Together these used 12 vCPU-hours."]}}